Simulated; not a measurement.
{"formula": "MgTi2Co2Ir2Al", "space_group": "P-4m2", "property": "plasma frequency and Fermi velocity", "method": {"name": "r²SCAN", "program": "The DFT code and BoltzTraP2 26.3.1", "known_error": "In our tests on 28 metals, its plasma frequencies missed the measured ones by 13% in the median and were mostly too high, most of all in the magnets Fe and FeSn, at 1.7 and 2.6 times the measured."}, "notes": ["BoltzTraP2 interpolated the bands from 425 irreducible k-points. The sums over the Fermi surface are at 300 K, without spin–orbit coupling, averaged over magnetic domains. The plasma frequency is Drude's, unscreened. All electrons are taken to have one mean free path λ, which isn't calculated. Correlations that make electrons heavier are left out.", "These are the figures of the magnetic order that is given, and can change much with that order.", "The remaining notes are on the crystal's structure and ground state.", "r²SCAN puts the magnetic metals Cr, Fe and Co too low in energy beside many of their compounds, so one that has been made can seem unstable, most of all where that element is among its competing phases.", "r²SCAN can give a metal moments that are too large, or that the real one lacks, and can choose the wrong order."], "values": {"plasma_frequency_eV": 3.63, "rms_fermi_velocity_1e5_m_per_s": 4.99, "resistivity_times_mean_free_path_1e-16_ohm_m2": 19.5, "lowest_plasma_frequency_eV": 3.62, "highest_plasma_frequency_eV": 3.66, "resistivity_times_mean_free_path_along_best_axis_1e-16_ohm_m2": 19.4, "resistivity_times_mean_free_path_along_worst_axis_1e-16_ohm_m2": 19.7}, "structure": {"cell": {"a": 4.263, "c": 6.03}, "sites": [["Mg", "1a", 0, 0, 0], ["Ti", "1b", 0.5, 0.5, 0], ["Ti", "1d", 0, 0, 0.5], ["Co", "2g", 0, 0.5, 0.2555], ["Ir", "2g", 0, 0.5, 0.7438], ["Al", "1c", 0.5, 0.5, 0.5]], "relaxed_in": "r²SCAN", "starting_structure": "a calculated one from the Open Quantum Materials Database"}, "ground_state": {"method": "r²SCAN", "program": "dft", "energy_above_hull_meV_per_atom": 17, "magnetic_order": "antiferromagnetic"}, "notes_on_the_results": {"notes": ["The plasma frequency is 3.62 eV in the ab plane and 3.66 along c, with a root mean square of 3.63. On their own k-mesh, these sums have 0.28 states per eV and atom at the Fermi level.", "The resistivity times λ is 19.4 × 10⁻¹⁶ Ω m² in the ab plane and 19.7 along c, with a harmonic mean of 19.5."]}, "run_times": {"this_property": ["r²SCAN single point with band energies, 5 runs (16 atoms, 400 k-points, spin-polarised): from 55 s (bands at 75 k-points) to 1.8 min (bands at 425 k-points) on 16 vCPUs (AMD EPYC), summing to 7.2 min.", "BoltzTraP2, band interpolation and Boltzmann transport, 3 runs (16 atoms, 16 bands): from 6 s (425 irreducible k-points) to 7 s (164 irreducible k-points) on 4 vCPUs (AMD EPYC), summing to 20 s.", "Together these used 1.9 vCPU-hours."]}}